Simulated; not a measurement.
{"formula": "Li7FeO5F", "space_group": "P1", "property": "band gap", "method": {"name": "HSE06, without phonons or spin–orbit coupling", "program": "dft", "known_error": "In our tests on 44 magnetic insulators of 3d metals, HSE06 missed the measured gap, mostly an edge of absorption, by 0.7 eV on average, and was usually too wide."}, "notes": ["The least direct gap is taken within one spin.", "Coordinates of k are in the reciprocal axes of the conventional cell.", "The remaining notes are on the crystal's structure and ground state.", "r²SCAN+U can choose the wrong magnetic order, or give one to a crystal that really has none."], "caution": "The crystal's structure or ground state is in some doubt; see the notes after the results.", "structure": {"cell": {"a": 5.405, "b": 5.415, "c": 10.705, "alpha": 86.67, "beta": 86.72, "gamma": 61.58}, "sites": [["Li", "1a", 0, 0, 0], ["Li", "1a", -0.0126, 0.3184, 0.6628], ["Li", "1a", 0.0356, 0.9684, 0.5151], ["Li", "1a", 0.0673, 0.5905, 0.1508], ["Li", "1a", 0.2982, 0.9559, 0.7959], ["Li", "1a", 0.3285, 0.6193, 0.665], ["Li", "1a", 0.37, 0.9434, 0.164], ["Li", "1a", 0.6254, 0.3402, 0.1673], ["Li", "1a", 0.6442, 0.0593, 0.6525], ["Li", "1a", 0.6736, 0.6685, 0.4992], ["Li", "1a", 0.6985, 0.6385, 0.016], ["Li", "1a", 0.7212, 0.9033, 0.2924], ["Li", "1a", 0.9399, 0.7119, 0.7983], ["Li", "1a", 0.9607, 0.3091, 0.3011], ["Fe", "1a", 0.3519, 0.3269, 0.4213], ["Fe", "1a", 0.3605, 0.313, 0.9214], ["O", "1a", 0.0215, 0.3451, 0.4741], ["O", "1a", 0.0098, 0.9672, 0.6996], ["O", "1a", 0.0563, 0.636, 0.9685], ["O", "1a", 0.2899, 0.321, 0.7556], ["O", "1a", 0.3484, 0.2585, 0.2558], ["O", "1a", 0.3622, 0.6031, 0.4935], ["O", "1a", 0.3711, 0.9837, 0.9698], ["O", "1a", 0.6395, 0.3163, 0.9948], ["O", "1a", 0.6769, 0.0207, 0.4636], ["O", "1a", 0.716, 0.6207, 0.2015], ["F", "1a", 0.6481, 0.6905, 0.7016], ["F", "1a", 0.9969, 0.9811, 0.2]], "relaxed_in": "r²SCAN+U (U = 2.5 eV on Fe)", "starting_structure": "a calculated one from the Materials Project"}, "values": {"band_gap_eV": 2.19, "gap_type": "between opposite spins", "valence_top_at": "Γ", "conduction_bottom_at": "zone-boundary point k = (0, 0.5, 0.5)", "least_direct_gap_eV": 2.28, "least_direct_gap_at": "zone-boundary point k = (0.5, 0, 0.5)", "sizes_of_the_largest_moments_within_atomic_spheres_μB": {"Fe": 3.04, "O": 0.13}}, "ground_state": {"method": "r²SCAN+U", "program": "dft", "energy_above_hull_meV_per_atom": 68, "band_gap_eV": 0.9, "magnetic_order": "ferrimagnetic", "kind_of_order_is_decided_in_this_method": false}, "notes_on_the_results": {"notes": ["The valence top is in the spin of the positive moments, and the conduction bottom in the other.", "The remaining notes are on the crystal's structure and ground state.", "The magnetic order is undecided, since the lowest states are too close to rank with confidence. Its opposed Fe moments are equal, as in an antiferromagnet, and it counts as ferrimagnetic only because no symmetry relates their sites."]}, "run_times": {"this_property": ["HSE06 single point with band energies (28 atoms, 32 k-points, bands at 8 k-points, spin-polarised): 3.8 min on 16 vCPUs (Intel Xeon)."]}}